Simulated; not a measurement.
{"formula": "SrCoSn2", "space_group": "Cmcm", "property": "Bader charges", "method": {"name": "r²SCAN, with Bader's analysis of the density", "program": "our DFT code", "known_error": "In our tests on over 100 crystals, our DFT code's and VASP's mean charges of an element differed by 0.01 e in the median, and by about 0.3 e at most, in perchlorates, where our DFT code's match a calculation with all the electrons."}, "notes": ["Sites are numbered by element in the order of the structure's list, and are given only where an element's atoms differ by 0.05 e or more.", "A Bader charge is not an oxidation state: in a salt it's usually smaller, and in an alloy it also counts how the atoms share the space.", "Our own script averages the atoms' charges, and gives any maximum of the density on a bond between two like atoms of a non-metal or metalloid to those atoms.", "Electrons between the atoms, as in an electride, count as an atom's unless the density has a maximum there.", "The values leave out spin–orbit coupling.", "The remaining notes are on the crystal's structure and ground state.", "r²SCAN puts the magnetic metals Cr, Fe and Co too low in energy beside many of their compounds, so one that has been made can seem unstable, most of all where that element is among its competing phases."], "caution": "The crystal's structure or ground state is in some doubt; see the notes after the results.", "structure": {"cell": {"a": 4.65, "b": 19.057, "c": 4.545}, "sites": [["Sr", "4c", 0, 0.1093, 0.25], ["Co", "4c", 0, 0.3198, 0.25], ["Sn", "4c", 0, 0.4547, 0.25], ["Sn", "4c", 0, 0.7503, 0.25]], "relaxed_in": "r²SCAN", "starting_structure": "a calculated one from the Alexandria database"}, "values": {"mean_charges_e": {"Sr": 1.39, "Co": -0.35, "Sn": -0.52}, "charges_of_unlike_sites_e": {"Sn1": -0.73, "Sn2": -0.31}, "mean_basin_volumes_Å3": {"Sr": 20.1, "Co": 18.2, "Sn": 31.2}}, "ground_state": {"method": "r²SCAN", "program": "our DFT code", "energy_above_hull_meV_per_atom": 120, "magnetic_order": "antiferromagnetic"}, "notes_on_the_results": {"notes": ["The remaining notes are on the crystal's structure and ground state.", "Only some starts reach its moments, and DFT often gives such a metal moments that the real one lacks, so this one's may not be real."]}, "run_times": {"this_property": ["Our DFT code, r²SCAN single point with Bader charges (16 atoms, 240 k-points, spin-polarised): 3.9 min on 16 vCPUs (Intel Xeon)."]}}